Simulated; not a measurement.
{"formula": "LiAcRuH6", "space_group": "P-6m2", "property": "refractive index and optical absorption", "method": {"name": "r²SCAN by independent particles, moved to HSE06's gap, without excitons, local fields, phonons or spin–orbit coupling", "program": "dft"}, "notes": ["The onsets share the error of HSE06's gap. In our tests on 13 compounds of Ru, Rh or Os without moments, to which it gave under 2.3 eV, HSE06's gap was always wider than the measured one, by 0.35 eV on average."], "caution": "Some of these results are doubtful; see the notes after them.", "values": {"refractive_index_at_long_wavelengths": 2.52, "electronic_permittivity": 6.37, "refractive_index_at_589_nm": 2.63, "refractive_index_at_589_nm_by_polarisation": {"across c": 2.68, "along c": 2.56}, "birefringence_at_long_wavelengths": 0.245, "birefringence_at_589_nm": 0.118, "abbe_number": null, "onset_of_direct_absorption_at_1_per_μm_eV": 1.44, "onset_above_band_gap_eV": 0.45, "onset_of_direct_absorption_at_10_per_μm_eV": 2.52, "direct_absorption_at_589_nm_per_μm": 7.1, "efficiency_of_an_ideal_solar_cell_0.5_μm_thick_by_direct_absorption_percent": 20.1}, "structure": {"cell": {"a": 4.818, "c": 4.606}, "sites": [["Li", "1a", 0, 0, 0], ["Ac", "1d", "1/3", "2/3", 0.5], ["Ru", "1e", "2/3", "1/3", 0], ["H", "6n", 0.8162, 0.1838, 0.2448]], "relaxed_in": "r²SCAN", "starting_structure": "a calculated one from the Alexandria database"}, "ground_state": {"method": "r²SCAN", "program": "dft", "energy_above_hull_meV_per_atom": 29, "magnetic_order": "none"}, "notes_on_the_results": {"notes": ["The shift to HSE06's gap, of 0.81 eV, is probably set by d or f levels. It would then be false for the other transitions, and this spectrum far from the real one.", "Every transition is moved up by 0.81 eV, which makes the least direct gap 1.34 eV, as in HSE06. The band gap in HSE06 is 0.99 eV, and without phonons nothing is absorbed between the two.", "The transition across r²SCAN's least direct gap, at H, is forbidden or nearly so: its Kane energy 2|p|²/m is under 0.01 eV. No transition at that point up to 3.0 eV higher has a mean Kane energy of 1 eV.", "Some polarisation reaches 1 per μm at 1.39 eV, and at 1.62 eV all of them do, a spread of 0.23 eV. By axis, it is first reached at 1.62 eV across c and 1.39 eV along c.", "Up to 8 eV, the mean ε₂, smoothed by 0.1 eV, has peaks of 2.8 at 2.7 eV, 3.0 at 3.9 eV, 7.7 at 5.8 eV and 7.6 at 7.1 eV.", "Light of 589 nm lies above the direct gap, so the index there is the real part of a complex one, which we haven't tested and which can change fast with the wavelength. The mean index rises by 0.0834 from 656 to 486 nm, for an Abbe number of 19.6, which doesn't count, since the crystal absorbs at or near those wavelengths.", "Sunlight (AM1.5G) offers 48.9 mA/cm² above the band gap of 0.99 eV, of which a film 500 nm thick on a mirror, with no reflection at its front, absorbs 31.8 by direct transitions. With only the radiative loss of a perfect absorber with that gap, a film's efficiency would be 20.1%. With so indirect a gap a real film also absorbs with a phonon's help, as silicon does, and could be far more efficient. That is as uncertain as the absorption near the edge.", "The shift exceeds the gap that it corrects, so the strength of the absorption near the edge is uncertain.", "Spin–orbit coupling, which is left out, narrows the least direct gap by 0.06 eV, and may move the onsets by as much.", "The remaining notes are on the crystal's structure and ground state.", "In r²SCAN, a gap as narrow as this crystal's is often half the real one, or less."], "on_the_method": {"known_error": "In our test on pyrite, in which so large a shift was set by d levels, this method put the edge of absorption over 1 eV too high."}}, "run_times": {"this_property": ["HSE06 single point with band energies (9 atoms, 6×6×6 k-mesh, bands at 1 k-point): 24 s on 16 vCPUs (Intel Xeon).", "HSE06 single point (9 atoms, 6×6×6 k-mesh): 17 s on 16 vCPUs (Intel Xeon).", "r²SCAN single point with independent-particle optics, 2 runs (9 atoms, 8×8×8 k-mesh): 18 s (1 k-point for the optics, 29 empty bands) and 3.9 min (40 empty bands, k·p interpolation between the k-points) on 4 vCPUs (Intel Xeon).", "Together these used 28 vCPU-minutes."]}}